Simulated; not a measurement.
{"formula": "TiVTc2", "space_group": "Fm-3m", "property": "Bader charges", "method": {"name": "r²SCAN, with Bader's analysis of the density", "program": "our DFT code", "known_error": "In our tests on over 100 crystals, our DFT code's and VASP's mean charges of an element differed by 0.01 e in the median, and by about 0.3 e at most, in perchlorates, where our DFT code's match a calculation with all the electrons."}, "notes": ["A Bader charge is not an oxidation state: in a salt it's usually smaller, and in an alloy it also counts how the atoms share the space.", "Our own script averages the atoms' charges, and gives any maximum of the density on a bond between two like atoms of a non-metal or metalloid to those atoms.", "Electrons between the atoms, as in an electride, count as an atom's unless the density has a maximum there."], "structure": {"cell": {"a": 6.092}, "sites": [["Ti", "4a", 0, 0, 0], ["V", "4b", 0.5, 0.5, 0.5], ["Tc", "8c", 0.25, 0.25, 0.25]], "relaxed_in": "r²SCAN", "starting_structure": "a calculated one from the Materials Project"}, "values": {"mean_charges_e": {"Ti": 1.3, "V": 0.93, "Tc": -1.11}, "mean_basin_volumes_Å3": {"Ti": 9.1, "V": 10.1, "Tc": 18.7}}, "ground_state": {"method": "r²SCAN", "program": "our DFT code", "energy_above_hull_meV_per_atom": 6, "magnetic_order": "none"}, "notes_on_the_results": {"notes": ["The remaining notes are on the crystal's structure and ground state.", "The crystal lies 6 meV per atom above another structure of this formula, one from OQMD in space group P4/mmm."]}, "run_times": {"this_property": ["Our DFT code, r²SCAN single point with Bader charges (4 atoms, 16×16×16 k-mesh): 6 s on 4 vCPUs (AMD EPYC)."]}}